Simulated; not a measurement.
{"material": "amorphous SiO₂/largely crystalline HfO₂ with an oxide layer of 75% Mo and 25% Tc", "family": "dipole layers between amorphous silica and largely crystalline hafnia", "design": {"dopant": "Tc", "codopant": "Mo", "share": 75}, "added_cations_1e14_per_cm2": {"Mo": 5.44, "Tc": 1.81}, "method": "Learned potentials made this structure. NEP89 quenched the two films, and PET-MAD relaxed them, and then, with every mass set to 25 u, melted the middle of the stack at 5000 K, held it at 3200 K for 4.5 ps, cooled it to 1400 K in 9 ps and then to 100 K, and relaxed it. r²SCAN at 500 eV (PAW, Γ point, dipole correction) then relaxed it for up to 12 steps, towards 0.12 eV/Å. Atoms tagged 0 stayed where the potentials put them, and those tagged 2 moved as one body. The undoped stacks' and crystalline oxides' values were calculated beforehand in the DFT code, with the same PAW files. A threshold shift is the vacuum step of a blank, which is the same stack with a layer of HfO₂, less this stack's. In trials with Tc alone, no chain of bonds joined the silica to the hafnia in 8 of 11 cells. The shift of such a cell is that of two separate faces with the oxide between them, and not of a bonded gate stack.", "check_against_measurements": "This method missed its check: for six elements, differences between mean shifts were 0.32 V off, where 0.25 was allowed and predicting no change gives 0.44. That supports a large change's direction, and not its size. The other quantities are unchecked. No measured shift was compared for Mo. No measured shift was compared for Tc.", "limits": "There is no silicon channel, gate metal or fixed charge, and the layer was put at the interface by hand. The potentials have no explicit long-range electrostatics. PET-MAD's energies favour large dipoles more than r²SCAN's do, so it probably exaggerates differences between layers. The slab's free faces can set its gap. The melt's height is fixed by an assumed volume for each oxide, which the added thickness mostly repeats.", "note": "This is one small glass. Its step scatters from glass to glass by 0.6 to 1.2 V, depending on the layer, so only the mean of many is a prediction. A state's shares are as the DFT code divides it among the atoms, and another division would give other shares.", "zero_of_the_shifts": "The blank only adds HfO₂ to HfO₂, which should shift nothing, yet its vacuum step lies 0.26 ± 0.05 V from that of the stack with no layer, for an unknown cause. So the zero of these shifts is unsure by about that much, and those from the blank were mostly more negative than the measured ones.", "r2SCAN": {"vacuum_step_hafnia_less_silica_eV": -1.292, "slab_gap_eV": 2.044, "highest_filled_state_shares": {"Si": 0.0, "O": 0.94, "Hf": 0.04, "Mo": 0.02, "Tc": 0.0}, "lowest_empty_state_shares": {"Si": 0.0, "O": 0.47, "Hf": 0.01, "Mo": 0.02, "Tc": 0.5}, "threshold_shift_V": -0.248, "largest_force_left_eV_per_angstrom": 0.085, "dopants": {"Mo": {"effective_coordination_number": 3.9, "oxygen_bond_angstrom": 1.782, "share_of_its_oxygens_on_Si": 0.04, "share_of_its_oxygens_on_Hf": 0.56}, "Tc": {"effective_coordination_number": 3.75, "oxygen_bond_angstrom": 1.737, "share_of_its_oxygens_on_Si": 0.11, "share_of_its_oxygens_on_Hf": 0.33}}, "Si_O_Si_bridges": 47, "oxygens_on_one_Si": 2, "O_O_bonds": 0}, "structure_from_the_learned_potentials": {"cell_angstrom": [10.5, 10.5, 32.0], "elements": "Si O Si O O O O Si Si Si O Si Si O O O O O Si O O O Si Si O O Si O O Si Si O Si O O O O O Si O O Si O O O O O Si Si O O O O Si Si O O O O O O Si Si O O O O Si O Si O O O Hf Hf O Hf Hf O Hf Hf O O O O O O O O O Hf Hf Hf O O O O O O O Hf Hf Hf Hf O O O O Hf O O O Hf O O Hf O O O O O Hf O O O O O Hf O O O O Hf O Hf Hf Hf Hf O O O O O Hf O O Mo O O O O O O O O O Mo O O O O O O O O Mo Mo O Mo Mo Tc O O O O Tc O", "tags": "111110010000110110011101010101100001001110000101001011000001110010111011222111211211211111222111121211121212111112122212112122121112111112111221111111111111111111111111111111111", "positions_angstrom": [[6.316, 6.811, 9.868], [9.793, 9.38, 12.712], [1.724, 4.431, 10.84], [0.454, 2.661, 15.141], [7.16, 0.343, 10.014], [4.228, 0.771, 6.272], [3.615, 0.023, 8.627], [10.054, 6.201, 10.35], [8.544, 1.323, 6.388], [1.654, 8.799, 6.892], [7.317, 7.693, 6.369], [6.32, 3.353, 6.424], [7.698, 4.504, 11.171], [5.985, 1.886, 12.65], [10.498, 6.438, 8.813], [6.772, 5.857, 11.118], [9.116, 4.901, 10.533], [3.289, 8.769, 6.723], [4.272, 9.977, 7.242], [6.547, 8.379, 9.963], [8.588, 1.317, 12.56], [10.345, 5.232, 13.633], [1.027, 1.058, 6.103], [5.836, 3.036, 9.427], [3.034, 5.487, 8.289], [4.845, 2.084, 10.263], [7.544, 6.204, 7.012], [9.294, 7.478, 11.002], [8.376, 9.32, 8.252], [4.827, 1.298, 11.692], [7.464, 2.33, 13.139], [3.107, 3.1, 7.398], [0.102, 6.146, 7.234], [7.594, 2.522, 5.839], [7.888, 10.376, 5.972], [7.194, 3.272, 10.253], [9.104, 5.886, 6.705], [1.35, 9.315, 8.434], [1.887, 1.629, 11.727], [9.65, 0.188, 10.366], [0.896, 5.785, 11.15], [2.081, 4.222, 7.933], [1.308, 1.248, 7.709], [0.946, 4.78, 6.926], [2.177, 1.953, 5.325], [1.501, 3.199, 11.824], [8.712, 1.345, 8.032], [6.506, 9.649, 10.912], [7.343, 9.203, 6.972], [6.665, 4.953, 6.432], [3.364, 1.433, 12.344], [1.139, 9.95, 5.845], [5.105, 10.215, 11.442], [3.987, 5.462, 9.575], [8.544, 0.18, 9.156], [5.803, 9.532, 7.364], [6.145, 2.661, 7.902], [0.892, 7.412, 6.584], [7.179, 6.339, 8.591], [7.77, 3.869, 12.666], [1.397, 3.825, 9.351], [9.774, 0.352, 12.022], [2.012, 0.276, 8.82], [4.918, 3.121, 5.587], [3.265, 4.918, 10.904], [10.025, 1.533, 5.743], [1.861, 0.965, 10.244], [8.728, 8.237, 12.331], [5.196, 4.483, 9.248], [3.613, 2.255, 6.098], [4.696, 6.873, 9.762], [7.372, 9.103, 12.164], [2.104, 9.649, 24.826], [9.11, 7.978, 25.956], [0.371, 5.541, 24.348], [9.175, 4.532, 21.01], [9.125, 2.708, 23.829], [7.411, 4.458, 17.261], [9.12, 4.551, 24.853], [3.975, 5.568, 20.347], [5.571, 7.916, 22.25], [7.361, 6.732, 26.084], [5.658, 1.879, 21.799], [7.396, 1.123, 23.565], [5.608, 1.585, 25.53], [2.24, 9.666, 21.028], [7.264, 8.888, 22.738], [8.855, 7.228, 20.422], [2.839, 9.898, 16.093], [9.171, 3.235, 17.271], [3.851, 0.25, 25.363], [7.352, 0.249, 25.375], [5.608, 7.986, 25.95], [3.848, 8.873, 22.692], [3.846, 3.6, 23.325], [7.682, 3.816, 19.281], [0.04, 9.171, 19.814], [3.863, 9.172, 26.666], [10.035, 1.184, 19.688], [9.111, 1.581, 25.546], [0.464, 0.117, 21.428], [2.395, 2.51, 19.477], [3.831, 0.277, 21.597], [3.871, 5.544, 24.346], [7.353, 6.292, 22.41], [2.11, 1.585, 25.528], [2.004, 1.686, 21.487], [2.099, 7.079, 24.149], [7.462, 5.63, 20.463], [3.774, 1.063, 23.495], [7.016, 6.092, 18.418], [4.104, 1.404, 19.842], [2.097, 2.603, 23.684], [5.621, 4.558, 24.843], [0.406, 6.248, 22.397], [0.35, 0.247, 25.373], [5.601, 7.078, 24.144], [3.86, 6.73, 26.087], [5.561, 9.801, 21.142], [0.356, 9.167, 26.675], [3.871, 2.704, 15.792], [7.206, 0.304, 21.704], [7.35, 9.17, 26.675], [1.266, 8.273, 17.7], [2.12, 4.555, 24.845], [0.361, 6.727, 26.093], [7.374, 3.644, 23.361], [7.376, 5.542, 24.346], [0.382, 3.631, 23.288], [8.294, 5.556, 15.766], [7.454, 2.303, 14.774], [5.61, 9.65, 24.814], [5.752, 2.619, 19.784], [0.423, 8.846, 22.574], [0.643, 5.233, 20.642], [9.05, 8.034, 22.276], [5.616, 2.689, 23.741], [2.107, 7.981, 25.955], [0.353, 3.372, 19.704], [9.08, 2.117, 21.814], [0.374, 1.034, 23.477], [9.113, 7.074, 24.148], [9.104, 9.645, 24.829], [2.155, 7.841, 22.185], [2.95, 5.26, 16.016], [5.758, 7.67, 16.557], [10.21, 7.825, 18.736], [6.368, 2.47, 17.601], [2.009, 0.622, 18.463], [0.253, 5.222, 16.152], [3.919, 6.257, 22.36], [5.656, 7.003, 20.458], [8.157, 0.294, 16.788], [2.176, 6.769, 20.478], [2.451, 4.224, 20.684], [0.055, 6.015, 18.889], [6.876, 1.248, 16.254], [8.462, 7.158, 13.513], [6.653, 8.779, 18.798], [4.078, 8.912, 18.416], [5.624, 0.197, 15.85], [8.972, 8.107, 17.64], [1.863, 3.267, 17.59], [9.016, 10.013, 21.55], [0.044, 7.535, 15.152], [3.933, 4.096, 16.746], [2.56, 9.587, 17.708], [4.276, 6.323, 18.473], [0.338, 3.538, 16.571], [9.123, 2.648, 20.11], [5.618, 7.589, 18.211], [7.449, 1.446, 19.957], [0.696, 0.906, 12.504], [5.648, 4.71, 16.428], [5.678, 4.412, 20.737], [9.576, 6.257, 14.701], [4.085, 3.7, 18.759]]}, "structure_after_r2SCAN": {"cell_angstrom": [10.5, 10.5, 32.0], "elements": "Si O Si O O O O Si Si Si O Si Si O O O O O Si O O O Si Si O O Si O O Si Si O Si O O O O O Si O O Si O O O O O Si Si O O O O Si Si O O O O O O Si Si O O O O Si O Si O O O Hf Hf O Hf Hf O Hf Hf O O O O O O O O O Hf Hf Hf O O O O O O O Hf Hf Hf Hf O O O O Hf O O O Hf O O Hf O O O O O Hf O O O O O Hf O O O O Hf O Hf Hf Hf Hf O O O O O Hf O O Mo O O O O O O O O O Mo O O O O O O O O Mo Mo O Mo Mo Tc O O O O Tc O", "tags": "111110010000110110011101010101100001001110000101001011000001110010111011222111211211211111222111121211121212111112122212112122121112111112111221111111111111111111111111111111111", "positions_angstrom": [[6.333, 6.805, 9.879], [9.858, 9.402, 12.661], [1.744, 4.441, 10.837], [1.356, 2.936, 15.055], [7.201, 0.312, 10.074], [4.228, 0.771, 6.272], [3.615, 0.023, 8.627], [10.068, 6.197, 10.345], [8.544, 1.323, 6.388], [1.654, 8.799, 6.892], [7.317, 7.693, 6.369], [6.32, 3.353, 6.424], [7.725, 4.495, 11.162], [6.023, 1.909, 12.683], [10.498, 6.438, 8.813], [6.793, 5.842, 11.122], [9.14, 4.892, 10.522], [3.289, 8.769, 6.723], [4.272, 9.977, 7.242], [6.574, 8.366, 10.012], [8.612, 1.304, 12.469], [10.69, 5.264, 13.624], [1.027, 1.058, 6.103], [5.848, 3.03, 9.431], [3.034, 5.487, 8.289], [4.892, 2.055, 10.28], [7.544, 6.204, 7.012], [9.307, 7.468, 11.001], [8.376, 9.32, 8.252], [4.875, 1.294, 11.722], [7.528, 2.319, 13.111], [3.107, 3.1, 7.398], [0.102, 6.146, 7.234], [7.594, 2.522, 5.839], [7.888, 10.376, 5.972], [7.214, 3.27, 10.243], [9.104, 5.886, 6.705], [1.35, 9.315, 8.434], [1.928, 1.646, 11.723], [9.705, 0.192, 10.315], [0.912, 5.794, 11.14], [2.081, 4.222, 7.933], [1.308, 1.248, 7.709], [0.946, 4.78, 6.926], [2.177, 1.953, 5.325], [1.538, 3.211, 11.822], [8.712, 1.345, 8.032], [6.556, 9.617, 10.983], [7.343, 9.203, 6.972], [6.665, 4.953, 6.432], [3.4, 1.442, 12.35], [1.139, 9.95, 5.845], [5.168, 10.208, 11.523], [3.998, 5.467, 9.567], [8.544, 0.18, 9.156], [5.803, 9.532, 7.364], [6.145, 2.661, 7.902], [0.892, 7.412, 6.584], [7.179, 6.339, 8.591], [7.826, 3.861, 12.656], [1.407, 3.829, 9.354], [9.828, 0.364, 11.963], [2.012, 0.276, 8.82], [4.918, 3.121, 5.587], [3.279, 4.936, 10.899], [10.025, 1.533, 5.743], [1.892, 0.98, 10.243], [8.813, 8.229, 12.352], [5.194, 4.47, 9.257], [3.613, 2.255, 6.098], [4.718, 6.872, 9.748], [7.412, 9.028, 12.233], [2.878, 9.602, 24.897], [9.884, 7.931, 26.027], [1.145, 5.494, 24.419], [9.943, 4.441, 21.139], [9.893, 2.667, 23.916], [8.157, 4.415, 17.335], [9.894, 4.505, 24.925], [4.725, 5.542, 20.414], [6.329, 7.881, 22.318], [8.135, 6.686, 26.155], [6.428, 1.836, 21.865], [8.163, 1.074, 23.636], [6.382, 1.538, 25.602], [2.992, 9.65, 21.127], [8.033, 8.843, 22.809], [9.655, 7.145, 20.484], [3.596, 9.923, 16.045], [9.981, 3.411, 17.054], [4.625, 0.203, 25.434], [8.126, 0.202, 25.446], [6.382, 7.939, 26.021], [4.609, 8.836, 22.768], [4.62, 3.565, 23.394], [8.56, 3.82, 19.299], [0.853, 9.09, 19.891], [4.637, 9.125, 26.737], [10.86, 1.163, 19.796], [9.885, 1.535, 25.618], [1.212, 0.098, 21.532], [3.109, 2.488, 19.51], [4.589, 0.252, 21.671], [4.645, 5.497, 24.418], [8.132, 6.237, 22.472], [2.884, 1.539, 25.6], [2.756, 1.675, 21.551], [2.873, 7.032, 24.221], [8.238, 5.601, 20.53], [4.549, 1.029, 23.569], [7.737, 6.07, 18.483], [4.842, 1.397, 19.925], [2.871, 2.563, 23.762], [6.395, 4.511, 24.914], [1.183, 6.201, 22.461], [1.124, 0.201, 25.444], [6.375, 7.031, 24.215], [4.634, 6.684, 26.158], [6.322, 9.77, 21.222], [1.13, 9.121, 26.746], [4.744, 2.441, 15.999], [7.981, 0.252, 21.782], [8.124, 9.124, 26.746], [2.016, 8.278, 17.645], [2.894, 4.509, 24.916], [1.135, 6.68, 26.164], [8.143, 3.595, 23.439], [8.15, 5.495, 24.417], [1.154, 3.584, 23.383], [8.91, 5.704, 15.896], [7.642, 2.242, 14.733], [6.384, 9.604, 24.885], [6.495, 2.566, 19.85], [1.174, 8.807, 22.657], [1.39, 5.218, 20.683], [9.818, 7.977, 22.336], [6.385, 2.64, 23.818], [2.881, 7.934, 26.026], [1.084, 3.385, 19.71], [9.916, 2.024, 21.928], [1.17, 0.978, 23.558], [9.887, 7.028, 24.219], [9.878, 9.598, 24.9], [2.907, 7.814, 22.259], [3.648, 4.948, 15.87], [6.552, 7.586, 16.574], [11.023, 7.811, 18.749], [7.171, 2.419, 17.715], [2.813, 0.609, 18.464], [0.95, 5.477, 16.059], [4.696, 6.212, 22.418], [6.432, 6.95, 20.526], [8.985, 0.464, 16.568], [2.941, 6.747, 20.541], [3.19, 4.204, 20.725], [0.839, 5.992, 18.908], [7.492, 1.195, 16.308], [8.753, 7.157, 13.579], [7.327, 8.769, 18.838], [4.823, 8.868, 18.353], [6.37, -0.059, 16.249], [9.726, 8.148, 17.735], [2.616, 3.345, 17.623], [9.774, 9.938, 21.571], [0.518, 7.691, 14.938], [4.66, 3.936, 16.786], [3.324, 9.586, 17.656], [5.006, 6.321, 18.53], [1.174, 3.792, 16.484], [9.91, 2.609, 20.23], [6.385, 7.521, 18.221], [8.246, 1.462, 20.059], [0.728, 0.931, 12.494], [6.354, 4.622, 16.543], [6.453, 4.367, 20.743], [10.034, 6.371, 14.682], [4.823, 3.656, 18.807]]}, "run_times": ["melt and quench of 2 cells with the learned potential PET-MAD, 64 runs (177 atoms): 2,484 to 8,202 s each on 4 vCPUs (AMD EPYC, Intel Xeon).", "r²SCAN relaxation, 128 runs (177 atoms): 149 to 1,150 s each on 16 vCPUs (AMD EPYC, Intel Xeon).", "HSE06 single point, 4 runs (177 atoms): 838 to 1,922 s each on 16 vCPUs (AMD EPYC, Intel Xeon)."]}